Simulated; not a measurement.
{"material": "amorphous SiO₂/largely crystalline HfO₂ with an oxide layer of 50% Nd and 50% W", "family": "dipole layers between amorphous silica and largely crystalline hafnia", "design": {"dopant": "W", "codopant": "Nd", "share": 50}, "added_cations_1e14_per_cm2": {"Nd": 3.63, "W": 3.63}, "method": "Learned potentials made this structure. NEP89 quenched the two films, and PET-MAD relaxed them, and then, with every mass set to 25 u, melted the middle of the stack at 5000 K, held it at 3200 K for 4.5 ps, cooled it to 1400 K in 9 ps and then to 100 K, and relaxed it. r²SCAN in our DFT code at 500 eV (PAW, Γ point, dipole correction) then relaxed it for up to 12 steps, towards 0.12 eV/Å. Atoms tagged 0 stayed where the potentials put them, and those tagged 2 moved as one body. The undoped stacks' and crystalline oxides' values were calculated beforehand in our DFT code, with the same PAW files. A threshold shift is the vacuum step of a blank, which is the same stack with a layer of HfO₂, less this stack's. The learned potential is poor for open 4f shells, so it melted La in place of Nd, and only the DFT relaxation tells the two apart. There Nd is trivalent, with its 4f electrons held in the core, so their levels are left out of the gap.", "check_against_measurements": "This method missed its check: for six elements, differences between mean shifts were 0.32 V off, where 0.25 was allowed and predicting no change gives 0.44. That supports a large change's direction, and not its size. The other quantities are unchecked. No measured shift was compared for Nd. No measured shift was compared for W.", "limits": "There is no silicon channel, gate metal or fixed charge, and the layer was put at the interface by hand. The potentials have no explicit long-range electrostatics. PET-MAD's energies favour large dipoles more than r²SCAN's do, so it probably exaggerates differences between layers. The slab's free faces can set its gap. The melt's height is fixed by an assumed volume for each oxide, which the added thickness mostly repeats.", "note": "This is one small glass. Its step scatters from glass to glass by 0.6 to 1.2 V, depending on the layer, so only the mean of many is a prediction. A state's shares are as our DFT code divides it among the atoms, and another division would give other shares.", "caution": "Some of these results are doubtful; see the notes after them.", "zero_of_the_shifts": "The blank only adds HfO₂ to HfO₂, which should shift nothing, yet its vacuum step lies 0.26 ± 0.05 V from that of the stack with no layer, for an unknown cause. So the zero of these shifts is unsure by about that much, and those from the blank were mostly more negative than the measured ones.", "threshold_shift_of_all_cells_V": {"mean": -0.322, "standard_error": 0.081, "cells": 128, "mean_from_the_stack_with_no_layer": -0.058}, "r2SCAN": {"vacuum_step_hafnia_less_silica_eV": -0.161, "slab_gap_eV": 3.148, "highest_filled_state_shares": {"Si": 0.0, "O": 0.95, "Hf": 0.05, "Nd": 0.0, "W": 0.0}, "lowest_empty_state_shares": {"Si": 0.0, "O": 0.38, "Hf": 0.03, "Nd": 0.04, "W": 0.55}, "threshold_shift_V": -1.981, "largest_force_left_eV_per_angstrom": 0.07, "dopants": {"Nd": {"effective_coordination_number": 5.95, "oxygen_bond_angstrom": 2.416, "share_of_its_oxygens_on_Si": 0.33, "share_of_its_oxygens_on_Hf": 0.67}, "W": {"effective_coordination_number": 4.53, "oxygen_bond_angstrom": 1.838, "share_of_its_oxygens_on_Si": 0.22, "share_of_its_oxygens_on_Hf": 0.44}}, "Si_O_Si_bridges": 41, "oxygens_on_one_Si": 13, "O_O_bonds": 0}, "structure_from_the_learned_potentials": {"cell_angstrom": [10.5, 10.5, 30.0], "elements": "Si Si O O O Si O Si Si O O Si O O Si O O O O O O Si O O Si Si Si Si O O O Si O O O O Si O Si O O O O O Si O O O Si O O Si O Si O O Si O O O Si O Si O O O O O Si O Si O Hf O Hf O O O O O O O O O Hf Hf Hf Hf O O O O O O O Hf Hf Hf O O O O O Hf Hf O O O O Hf O Hf O O O Hf O Hf Hf O Hf O O Hf O O O O Hf Hf Hf O Hf O O O O O Hf O Hf O O O Nd O O O Nd O O O O O W W O O O O O O Nd W Nd O O O W O", "tags": "11010011101110000100101101000010011000100000001101111100010111110011101111111111112121212122211211222122222122221212212212121221212111212111122211111111111111111111111111", "positions_angstrom": [[9.297, 6.017, 12.294], [5.566, 7.598, 9.68], [6.332, 1.3, 5.248], [2.713, 4.676, 12.522], [5.314, 8.679, 8.455], [4.929, 1.329, 6.101], [4.475, 2.382, 10.705], [7.4, 5.047, 10.016], [8.689, 5.95, 17.227], [9.841, 3.925, 6.975], [5.179, 2.944, 13.13], [7.348, 5.204, 14.659], [0.178, 5.343, 11.877], [1.359, 10.039, 5.494], [8.41, 9.022, 7.442], [3.289, 8.158, 5.675], [5.456, 6.79, 6.471], [8.362, 5.947, 10.898], [3.045, 9.826, 7.687], [9.927, 9.384, 7.013], [4.368, 6.53, 10.026], [8.284, 3.799, 7.436], [2.086, 1.083, 10.266], [10.201, 6.554, 16.894], [10.483, 0.13, 6.14], [0.296, 8.633, 12.381], [7.74, 1.018, 6.022], [6.879, 6.454, 7.166], [4.402, 2.863, 6.182], [0.426, 1.409, 7.01], [1.865, 8.302, 12.398], [3.821, 6.833, 6.454], [3.861, 0.31, 5.411], [3.622, 0.574, 12.483], [7.047, 2.013, 11.613], [8.003, 7.577, 6.837], [0.567, 2.962, 7.401], [3.082, 6.84, 7.932], [0.693, 1.922, 10.244], [7.867, 2.301, 7.009], [8.279, 9.181, 9.034], [9.19, 0.723, 5.268], [6.716, 6.516, 8.785], [3.444, 5.372, 5.827], [4.472, 10.071, 8.461], [1.948, 3.514, 6.827], [8.069, 10.144, 11.434], [4.269, 10.36, 10.041], [2.856, 9.693, 6.057], [9.39, 9.451, 15.959], [6.208, 4.361, 10.845], [3.282, 5.723, 9.122], [5.918, 8.156, 11.095], [7.483, 0.694, 12.503], [8.104, 3.951, 9.028], [0.556, 2.949, 9.019], [3.469, 4.04, 6.777], [3.774, 7.291, 14.697], [7.447, 10.14, 6.804], [0.664, 5.166, 18.894], [5.726, 2.952, 11.594], [0.971, 0.04, 18.778], [1.516, 4.537, 11.484], [9.916, 0.898, 10.071], [3.98, 4.497, 8.282], [5.157, 0.792, 7.635], [2.066, 5.175, 10.027], [7.372, 9.976, 18.897], [3.561, 1.048, 10.928], [7.414, 4.981, 6.741], [9.161, 9.933, 10.28], [10.346, 8.989, 10.834], [9.422, 3.789, 19.395], [0.816, 7.837, 19.08], [7.645, 1.008, 20.438], [0.926, 2.984, 11.454], [9.292, 7.714, 21.033], [5.303, 8.438, 17.072], [7.528, 3.643, 15.22], [9.392, 0.009, 20.487], [6.074, 3.67, 17.448], [9.268, 2.472, 21.0], [2.351, 9.497, 24.744], [5.794, 0.042, 20.806], [2.349, 2.813, 23.218], [2.323, 3.908, 19.522], [5.848, 8.062, 23.224], [7.688, 6.311, 20.638], [4.099, 6.658, 22.738], [7.541, 4.548, 19.6], [9.35, 9.493, 24.749], [7.599, 9.18, 22.931], [2.348, 1.437, 24.691], [9.522, 5.209, 20.837], [4.019, 5.05, 19.142], [4.101, 0.147, 24.316], [2.356, 9.103, 19.435], [4.749, 1.214, 14.198], [2.349, 6.687, 24.694], [0.599, 9.18, 22.928], [0.602, 6.659, 22.737], [8.94, 4.341, 17.432], [0.599, 3.93, 22.925], [5.849, 2.814, 23.218], [7.6, 0.146, 24.317], [2.347, 4.245, 24.745], [7.598, 6.66, 22.738], [2.18, 3.951, 17.344], [4.098, 1.409, 22.734], [7.6, 5.397, 24.317], [0.602, 1.408, 22.733], [9.35, 2.812, 23.218], [8.178, 6.839, 18.521], [5.851, 4.241, 24.747], [7.81, 2.142, 18.659], [4.099, 5.397, 24.319], [7.601, 1.408, 22.734], [5.632, 9.142, 19.329], [0.6, 5.396, 24.316], [9.35, 6.684, 24.691], [0.581, 1.127, 20.575], [4.1, 3.931, 22.93], [2.323, 7.861, 21.14], [9.35, 8.062, 23.222], [4.022, 10.4, 18.954], [4.102, 9.183, 22.927], [9.349, 1.432, 24.687], [5.754, 5.373, 20.932], [2.35, 8.063, 23.221], [4.055, 1.194, 20.629], [0.6, 0.147, 24.314], [5.826, 2.53, 20.965], [4.04, 6.443, 20.655], [2.339, 0.028, 20.923], [5.849, 9.491, 24.752], [1.295, 5.136, 15.236], [9.35, 4.243, 24.745], [2.36, 2.575, 21.112], [5.655, 3.891, 19.467], [2.268, 5.349, 20.93], [0.555, 6.572, 20.628], [5.85, 1.431, 24.685], [7.6, 3.931, 22.928], [5.847, 6.682, 24.693], [4.102, 8.558, 12.61], [6.149, 1.423, 15.947], [6.202, 0.083, 13.257], [6.058, 7.837, 20.853], [2.416, 1.41, 17.17], [10.475, 9.831, 13.473], [8.591, 1.099, 13.631], [2.716, 6.696, 16.95], [8.846, 1.514, 16.228], [3.989, 7.836, 19.22], [3.822, 8.434, 16.125], [1.342, 5.581, 16.922], [2.504, 9.244, 17.059], [0.823, 1.008, 15.443], [9.682, 7.496, 12.789], [8.432, 5.292, 13.438], [4.088, 9.848, 14.971], [5.853, 5.479, 14.23], [9.47, 9.097, 18.459], [7.32, 2.542, 16.691], [3.733, 4.632, 14.497], [3.54, 2.291, 15.314], [7.781, 6.164, 15.91], [3.881, 2.504, 19.055], [9.772, 0.326, 14.94], [0.665, 2.584, 19.134]]}, "structure_after_r2SCAN": {"cell_angstrom": [10.5, 10.5, 30.0], "elements": "Si Si O O O Si O Si Si O O Si O O Si O O O O O O Si O O Si Si Si Si O O O Si O O O O Si O Si O O O O O Si O O O Si O O Si O Si O O Si O O O Si O Si O O O O O Si O Si O Hf O Hf O O O O O O O O O Hf Hf Hf Hf O O O O O O O Hf Hf Hf O O O O O Hf Hf O O O O Hf O Hf O O O Hf O Hf Hf O Hf O O Hf O O O O Hf Hf Hf O Hf O O O O O Hf O Hf O O O Nd O O O Nd O O O O O W W O O O O O O Nd W Nd O O O W O", "tags": "11010011101110000100101101000010011000100000001101111100010111110011101111111111112121212122211211222122222122221212212212121221212111212111122211111111111111111111111111", "positions_angstrom": [[9.363, 6.156, 12.111], [5.552, 7.598, 9.681], [6.332, 1.3, 5.248], [2.748, 4.625, 12.344], [5.314, 8.679, 8.455], [4.929, 1.329, 6.101], [4.389, 2.489, 10.542], [7.426, 5.12, 9.951], [8.478, 6.232, 16.731], [9.841, 3.925, 6.975], [5.213, 3.031, 12.959], [7.164, 5.439, 14.238], [0.178, 5.346, 11.752], [1.359, 10.039, 5.494], [8.41, 9.022, 7.442], [3.289, 8.158, 5.675], [5.456, 6.79, 6.471], [8.439, 6.074, 10.711], [3.045, 9.826, 7.687], [9.927, 9.384, 7.013], [4.372, 6.519, 10.009], [8.284, 3.799, 7.436], [2.052, 1.082, 10.167], [9.981, 6.759, 16.277], [10.483, 0.13, 6.14], [0.412, 8.767, 12.223], [7.74, 1.018, 6.022], [6.879, 6.454, 7.166], [4.402, 2.863, 6.182], [0.426, 1.409, 7.01], [1.977, 8.486, 12.253], [3.821, 6.833, 6.454], [3.861, 0.31, 5.411], [3.579, 0.72, 12.383], [6.924, 1.966, 11.304], [8.003, 7.577, 6.837], [0.567, 2.962, 7.401], [3.082, 6.84, 7.932], [0.66, 1.912, 10.227], [7.867, 2.301, 7.009], [8.279, 9.181, 9.034], [9.19, 0.723, 5.268], [6.716, 6.516, 8.785], [3.444, 5.372, 5.827], [4.472, 10.071, 8.461], [1.948, 3.514, 6.827], [8.067, 10.092, 11.372], [4.275, 10.403, 10.026], [2.856, 9.693, 6.057], [9.378, 9.804, 15.723], [6.227, 4.439, 10.763], [3.279, 5.723, 9.114], [5.942, 8.172, 11.068], [7.384, 0.722, 12.28], [8.104, 3.951, 9.028], [0.556, 2.949, 9.019], [3.469, 4.04, 6.777], [3.767, 7.439, 14.492], [7.447, 10.14, 6.804], [0.418, 5.458, 18.39], [5.684, 3.011, 11.408], [0.692, 0.32, 18.305], [1.497, 4.513, 11.388], [9.86, 0.938, 10.042], [3.98, 4.497, 8.282], [5.157, 0.792, 7.635], [2.021, 5.169, 9.931], [7.141, 10.332, 18.457], [3.523, 1.132, 10.833], [7.414, 4.981, 6.741], [9.174, 9.944, 10.234], [10.429, 9.04, 10.666], [9.199, 4.09, 18.916], [0.58, 8.119, 18.567], [7.415, 1.31, 19.989], [0.897, 2.963, 11.438], [9.057, 8.031, 20.493], [5.231, 8.687, 16.754], [7.305, 3.884, 14.787], [9.161, 0.312, 20.053], [5.894, 3.891, 16.981], [9.056, 2.783, 20.513], [2.115, 9.805, 24.224], [5.545, 0.357, 20.36], [2.113, 3.121, 22.699], [2.084, 4.225, 19.02], [5.613, 8.37, 22.704], [7.455, 6.603, 20.134], [3.863, 6.967, 22.218], [7.308, 4.86, 19.087], [9.115, 9.801, 24.229], [7.363, 9.489, 22.412], [2.113, 1.745, 24.171], [9.279, 5.51, 20.355], [3.773, 5.381, 18.606], [3.865, 0.456, 23.796], [2.102, 9.405, 18.928], [4.737, 1.367, 14.072], [2.114, 6.996, 24.174], [0.364, 9.488, 22.408], [0.366, 6.968, 22.217], [8.7, 4.61, 16.936], [0.363, 4.239, 22.406], [5.614, 3.122, 22.699], [7.365, 0.454, 23.797], [2.111, 4.554, 24.225], [7.362, 6.969, 22.218], [1.94, 4.24, 16.82], [3.862, 1.718, 22.215], [7.364, 5.705, 23.797], [0.366, 1.717, 22.213], [9.114, 3.121, 22.698], [8.054, 7.141, 18.03], [5.615, 4.55, 24.228], [7.728, 2.45, 18.208], [3.863, 5.705, 23.8], [7.365, 1.717, 22.214], [5.41, 9.482, 18.87], [0.364, 5.704, 23.796], [9.114, 6.992, 24.172], [0.352, 1.431, 20.081], [3.864, 4.239, 22.411], [2.076, 8.161, 20.62], [9.114, 8.371, 22.703], [3.792, 10.747, 18.465], [3.867, 9.491, 22.407], [9.114, 1.741, 24.167], [5.508, 5.684, 20.412], [2.115, 8.372, 22.702], [3.823, 1.512, 20.13], [0.365, 0.456, 23.795], [5.608, 2.842, 20.427], [3.797, 6.754, 20.136], [2.109, 0.34, 20.419], [5.613, 9.799, 24.233], [1.319, 5.541, 14.696], [9.114, 4.552, 24.226], [2.122, 2.892, 20.598], [5.408, 4.215, 18.946], [2.036, 5.65, 20.426], [0.319, 6.864, 20.112], [5.615, 1.739, 24.166], [7.364, 4.239, 22.409], [5.611, 6.99, 24.174], [4.211, 8.789, 12.545], [6.172, 1.572, 15.642], [6.112, 0.117, 13.047], [5.836, 8.143, 20.346], [2.222, 1.673, 16.831], [10.479, 10.019, 13.214], [8.5, 1.269, 13.334], [2.472, 7.035, 16.626], [8.835, 1.887, 15.813], [3.757, 8.173, 18.731], [3.694, 8.611, 15.887], [1.145, 5.874, 16.394], [2.352, 9.578, 16.653], [0.782, 1.379, 15.01], [9.841, 7.592, 12.633], [8.404, 5.498, 13.199], [4.02, 9.991, 14.7], [5.721, 5.715, 13.667], [9.226, 9.396, 18.126], [7.273, 2.826, 16.303], [3.745, 4.753, 14.266], [3.532, 2.5, 15.108], [7.464, 6.437, 15.498], [3.636, 2.834, 18.556], [9.753, 0.602, 14.607], [0.454, 2.875, 18.623]]}, "notes_on_the_results": {"known_limit": "Where our DFT code holds a lanthanide's 4f shell in the core, it uses pslibrary's PAW files with an added f projector. That projector was set by agreement with VASP, so a repeat in VASP isn't wholly independent. "}, "run_times": ["melt and quench of 2 cells with the learned potential PET-MAD, 64 runs (170 atoms): 2,180 to 5,684 s each on 4 vCPUs (AMD EPYC, Intel Xeon).", "r²SCAN relaxation in our DFT code, 128 runs (170 atoms): 143 to 1,262 s each on 16 vCPUs (AMD EPYC, Intel Xeon).", "HSE06 single point in our DFT code, 4 runs (170 atoms): 430 to 771 s each on 16 vCPUs (AMD EPYC, Intel Xeon)."]}